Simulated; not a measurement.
{"title": "Selective deposition: binding and first reactions of SiH₃(NSi₂H₆) [trisilylamine] on bare Cu(111)", "notation": "A star marks what is bound to the surface. NSi₂H₆ is disilylamido.", "series": [{"series": "Selective deposition: SiH₃(NSi₂H₆) [trisilylamine] on each surface", "what_changes": "the surface"}, {"series": "Selective deposition: each precursor on bare Cu(111)", "what_changes": "the precursor"}], "method": {"slab": "The slab was cut from the bulk crystal, with 4 atomic layers. The lowest 2 are held at the bulk's places. For this record DFT relaxed all but the 32 held atoms of the slab's 64 (Cu₆₄), in a periodic cell of 10.07 by 10.07 Å at 120° (0.88 nm²) that is 25 Å high.", "dft": "Plane-wave PAW DFT, with a cutoff of 510 eV (around which the plane waves fade out), a 4×4 mesh of k-points shifted from Γ by 0.5 and 0.5 of a step, Gaussian smearing of 0.2 eV and a dipole correction. Each gas is one molecule in a box, at the same cutoff. Structures were converged on r²SCAN+rVV10's own forces, to 0.03 eV/Å unless a doubt says otherwise, by our optimiser, in which a learned potential only chooses the next point. Each energy is then a single point with a search for lower electronic states, magnetic ones included. The values in optB88-vdW, rev-vdW-DF2 and RPBE are such single points on r²SCAN+rVV10's structures, and not those methods' own minima or saddles. RPBE has no dispersion term, so can put a state that dispersion binds, as it does a large adsorbed molecule, far too high.", "search_for_poses": "Poses of the whole molecule were proposed by the learned potential PET-MAD-S 1.6.0 and another learned potential, from 240 starts and by brief heating. DFT relaxed 6 of the lowest. The bound state is the lowest that stayed whole, of those and of the reactions' own starts, and a lower one may exist.", "search_for_reactions": "The sorts of reaction were chosen by rule, from the molecule's groups and the face's sites. Each was searched with the potential PET-MAD (PET-MAD-S 1.6, learned from r²SCAN without spin), with D3(BJ) added, from many docked starts at a few sites of each kind and from the lowest poses, by climbing from half-made bonds and by driving them. DFT followed the likeliest paths of the likeliest sorts, going by their tops and by how firmly their products are held. A product is its own path's, and a lower one may lie at another site. A saddle has a negative curvature in DFT, and was followed down on both sides. No barrier was searched for between the gas, the bound state and a path's own start. A lower path, or another reaction altogether, may exist.", "warnings": "The optimiser's points go through the program's interface for dynamics, which can warn of a trajectory's energy whenever the search jumps to an unrelated structure. A real change of electronic state at a given structure shows against its single point, and is then listed as a doubt.", "states": "All of these are r²SCAN+rVV10's, unless a key names another method. An atom's number is its place in the cell, and a bonded neighbour is any atom within about 1.3 times the sum of the covalent radii, which at a saddle can be a mere contact. Energies count from the surface before the step, with any arriving gas far away. An imaginary wavenumber is from DFT's curvature along a direction that the optimiser's model gave, so its size is a lower limit. Where a molecule has no bound empty level, its LUMO is a state of its box. A d band's centre is taken from 10 eV below the Fermi level to 5 eV above. The dipole is the whole cell's, and is positive where its positive end is on top. Lists of vibrations hold the other atoms still, and so can give a smaller imaginary one. Positions are those of the molecule and the atoms that hold it, with the vacuum along +z."}, "known_errors": ["This method's transition states missed our check against measurements: r²SCAN+rVV10 put 18 of 19, mostly of small molecules on silicon and metals, lower against the gas than experiments do, and was off by 0.38 eV on average (76% of their mean size, or 3.7 decades in a rate at 250 °C), and rev-vdW-DF2 by 0.30 eV (59%). A second check judged r²SCAN+rVV10's mean errors by pass marks that we fixed beforehand. Its measurements are mostly of small molecules, and its desorptions mostly of weakly bound ones, near 200 K. The 55 free-energy barriers to desorption from metals were 22% off, mostly too high, which passes, but is no better than guessing one value for all (rev-vdW-DF2 was 30% off, mostly too low, and misses). Without Au and Ag r²SCAN+rVV10's error is 32%, which would miss. The 31 on bare oxides and graphite were 18% off, which passes (rev-vdW-DF2 was 29% off, and misses). The 20 prefactors of desorption were 1.5 decades off, mostly too high, which only just passes, but is no better than guessing one value for all. The 16 free-energy barriers to a first reaction on metals were 26% off, mostly too low, which misses (rev-vdW-DF2 was 26% off, mostly too low, and misses). The 14 free-energy barriers to a layer's decomposition on metals were 51% off, mostly too high, which misses, and is no better than guessing one value for all (rev-vdW-DF2 was 50% off, and misses). The worst was four times too high, in a perfect layer that left its fragments no free site, and 3 more layers gave no value. The 10 chances that a precursor reacts at a collision were 4.2 decades off, too high in 8, which misses, and is no better than guessing one value for all (rev-vdW-DF2 was 4.0 decades off, too high in 8, and misses). About half of those references are our estimates from the dose that saturates a face, whereas the calculation is for its best site. The 12 chances that H₂ or CH₄ reacts at a collision with a metal were 1.6 decades off, too high in 12, which passes (rev-vdW-DF2 was 1.0 decades off, too high in 10, and passes). The 43 full layers' densities were 27% off, which misses. On metals the outcome was right for 42 of 43 molecules that react on heating, and 18 of 27 that leave whole, which misses. Another 5 of its slowest cases hadn't ended. No rate was checked for a precursor of Mo, Ru or Hf, on a native oxide, or for any precursor on a layer.", "In r²SCAN+rVV10, 39 bound states moved by 0.02 eV on average (1% of the binding), and by 0.2 eV at most. The tops of 34 fastest reactions moved by 0.11 eV (11% of the barrier): four were lower by 0.1 to 0.5 eV, and three were higher, the worst by 0.8 and 1.2 eV. Once a slower reaction's top fell by 0.5 eV, which made it the fastest. Both searches share their potentials and their rules for sites, so they can miss the same path.", "Outside the rates, energies are electronic ones, extrapolated to no smearing, with no zero-point, thermal or entropy terms and no spin–orbit coupling. They hold for this slab and coverage, and the slab's size wasn't varied for this case.", "The face is one ideal slab, without steps, defects or impurities other than any that its description names, and it carries one such molecule in each cell.", "These are calculated steps on ideal slabs, and no forecast of whether or where a film grows, even where the methods agree. A rule that we built on such steps called 22 of 50 published cases of selective deposition rightly (44%), where always saying “no selectivity” gets 25."], "binding": {"value": {"quantity": "adsorption energy, which is negative where it binds. With its sign turned it's the barrier to desorption, if none lies in the way of adsorption", "eV": {"r²SCAN+rVV10": -1.33, "optB88-vdW": -0.3, "rev-vdW-DF2": -0.59, "RPBE": 1.04}, "agreement": "The slab's 3 methods with dispersion agree on the sign, and span 1.03 eV, or 77% of r²SCAN+rVV10's value. RPBE, without dispersion, has the opposite sign to r²SCAN+rVV10."}, "relaxed_poses_above_the_lowest_in_r²SCAN+rVV10_eV": "0.00, 0.02, 0.03, 0.10, 0.38, 0.39. These are the relaxations' own energies, before any search for a lower magnetic state.", "held_by": "6 bonds between its Si and the face's Cu and 4 bonds between its H and the face's Cu", "shortest_distances_Å": {"its Si to the face's Cu": 2.36, "its H to the face's Cu": 1.62}, "its_most_stretched_bond": "Si–H, by 12%", "states": {"the surface alone": {"bonded_neighbours_Å": {"Cu52": "9 Cu at 2.50 to 2.52", "Cu64": "9 Cu at 2.50 to 2.52"}, "bader_charges_e": {"Cu52": -0.03, "Cu64": -0.03}, "work_function_eV": 4.93, "d_band_centres_from_the_fermi_level_eV": {"Cu52": -2.64, "Cu64": -2.64}, "dipole_e_Å": 0.0}, "the free molecule": {"bonded_neighbours_Å": {"Si65": "H68 1.48, H67 1.48, H66 1.48, N70 1.73", "Si71": "H77 1.48, H75 1.48, H76 1.48, N70 1.73"}, "bader_charges_e": {"Si65": 2.91, "Si71": 2.91}, "homo_lumo_gap_eV": {"r²SCAN+rVV10": 5.72}}, "the bound molecule": {"bonded_neighbours_Å": {"Cu52": "H75 1.64, Si71 2.37, 9 Cu at 2.48 to 2.62", "Cu64": "H66 1.63, Si65 2.36, 9 Cu at 2.48 to 2.62", "Si65": "H68 1.49, H66 1.64, H67 1.66, N70 1.77, Cu64 2.36, Cu61 2.37, Cu49 2.72", "Si71": "H77 1.49, H75 1.63, H76 1.65, N70 1.77, Cu52 2.37, Cu53 2.38, Cu49 2.72"}, "bader_charges_e": {"Cu52": 0.0, "Cu64": 0.0, "Si65": 2.49, "Si71": 2.51, "sum over the atoms from the gas": -0.18}, "work_function_eV": 4.2, "dipole_e_Å": 0.36}}, "vibrations": {"method": "r²SCAN+rVV10, harmonic, with imaginary wavenumbers written as negative", "moving_atoms": "H9NSi3", "zero_point_energy_less_the_reactants_eV": -0.1, "wavenumbers_per_cm": [2213, 2207, 2202, 2177, 2173, 1456, 1446, 1391, 1368, 1296, 1257, 1224, 1198, 951, 944, 908, 903, 869, 791, 714, 694, 678, 674, 638, 556, 499, 493, 478, 452, 281, 243, 215, 198, 171, 147, 122, 103, 58, 50]}, "positions_Å": "Cu49 -0.01 5.86 12.14; Cu52 1.30 3.59 12.19; Cu53 2.53 5.83 12.21; Cu61 -2.56 5.83 12.21; Cu64 -1.32 3.59 12.19; Si65 -1.57 4.87 14.15; H66 -1.14 3.33 13.79; H67 -2.53 6.18 13.80; H68 -2.29 4.53 15.40; Si69 -0.03 7.17 15.37; N70 -0.02 5.64 14.49; Si71 1.54 4.88 14.16; H72 -0.10 6.92 16.83; H73 1.22 7.90 15.05; H74 -1.21 7.96 14.94; H75 1.15 3.34 13.80; H76 2.51 6.17 13.80; H77 2.26 4.55 15.42"}, "reactions": [{"sort": "scission of its Si–H bond", "equation": "SiH₃(NSi₂H₆) → SiH₂(NSi₂H₆)* + H*", "reacting_bonds": {"where_the_path's_search_began": "with only the ligand brought to a Cu atom bonded to nine Cu", "bonds_to_break": ["Si65–H67"], "pairs_that_the_search_drew_together": ["H67–Cu49"]}, "outcome": "One saddle was found on the path. The product has a lower form, which a learned potential found and DFT relaxed, and the way to it wasn't calculated. The reaction energy is that form's.", "values": [{"quantity": "barrier, from the bound molecule to the highest saddle", "eV": {"r²SCAN+rVV10": 0.04, "optB88-vdW": 0.08, "rev-vdW-DF2": 0.05, "RPBE": 0.07}, "agreement": "The slab's 3 methods with dispersion span 0.04 eV, about a value near zero."}, {"quantity": "energy of the highest saddle, from the reactants apart", "eV": {"r²SCAN+rVV10": -1.29, "optB88-vdW": -0.22, "rev-vdW-DF2": -0.53, "RPBE": 1.11}, "agreement": "The slab's 3 methods with dispersion agree on the sign, and span 1.07 eV, or 83% of r²SCAN+rVV10's value. RPBE, without dispersion, has the opposite sign to r²SCAN+rVV10."}, {"quantity": "reaction energy with all the products on the surface, from the reactants apart", "eV": {"r²SCAN+rVV10": -1.83, "optB88-vdW": -0.78, "rev-vdW-DF2": -1.06, "RPBE": 0.62}, "agreement": "The slab's 3 methods with dispersion agree on the sign, and span 1.05 eV, or 57% of r²SCAN+rVV10's value. RPBE, without dispersion, has the opposite sign to r²SCAN+rVV10."}], "notes": ["In the potential, 3 of the 37 paths that were found reached the product with no saddle."], "states": [{"state": "the path's start", "is": "a minimum", "energy_eV": -1.33, "lengths_Å": {"Si65–H67": 1.65, "H67–Cu49": 1.62}, "bonded_neighbours_Å": {"Cu49": "H67 1.62, Si65 2.38, 9 Cu at 2.49 to 2.56", "Si65": "H68 1.49, H66 1.63, H67 1.65, N70 1.77, Cu61 2.37, Cu49 2.38, Cu64 2.72", "H67": "Cu49 1.62, Si65 1.65"}, "bader_charges_e": {"Cu49": 0.01, "Si65": 2.51, "H67": -0.56, "sum over the atoms from the gas": -0.19}, "work_function_eV": 4.2, "dipole_e_Å": 0.36, "other_bonds_since_the_reactants": "Cu49–Si65, Cu59–Si71, Cu59–H76, Cu60–Si71, Cu60–H75, Cu61–Si65, Cu61–H66, Cu64–Si65 and 1 more formed"}, {"state": "the saddle", "is": "a saddle", "energy_eV": -1.29, "lengths_Å": {"Si65–H67": 1.85, "H67–Cu49": 1.58}, "imaginary_wavenumber_per_cm": 401, "bonded_neighbours_Å": {"Cu49": "H67 1.58, Si65 2.32, 9 Cu at 2.50 to 2.56", "Si65": "H68 1.48, H66 1.62, H67 1.85, N70 1.77, Cu49 2.32, Cu61 2.36, Cu64 2.66", "H67": "Cu49 1.58, Si65 1.85"}, "bader_charges_e": {"Cu49": -0.04, "Si65": 2.3, "H67": -0.37, "sum over the atoms from the gas": -0.23}, "work_function_eV": 4.22, "dipole_e_Å": 0.36, "other_bonds_since_the_reactants": "Cu59–Si71, Cu59–H76, Cu60–Si71, Cu60–H75, Cu61–Si65, Cu61–H66, Cu64–Si65 and Cu64–Si71 formed"}, {"state": "the path's end", "is": "a minimum", "energy_eV": -1.68, "lengths_Å": {"Si65–H67": 2.91, "H67–Cu49": 1.75}, "bonded_neighbours_Å": {"Cu49": "H67 1.75, Si65 2.38, 9 Cu at 2.48 to 2.61", "Si65": "H68 1.48, H66 1.56, N70 1.77, Cu61 2.35, Cu49 2.38, Cu64 2.57", "H67": "Cu53 1.68, Cu52 1.74, Cu49 1.75"}, "bader_charges_e": {"Cu49": 0.01, "Si65": 2.1, "H67": -0.29, "sum over the atoms from the gas": -0.36}, "work_function_eV": 4.36, "dipole_e_Å": 0.29, "other_bonds_since_the_reactants": "Cu49–Si65, Cu52–H67, Cu53–H67, Cu59–Si71, Cu59–H76, Cu60–Si71, Cu60–H75, Cu61–Si65 and 2 more formed"}, {"state": "the settled product", "bonded_neighbours_Å": {"Cu49": "H67 1.72, 9 Cu at 2.48 to 2.57", "Si65": "H66 1.49, H68 1.50, N70 1.80, Cu61 2.36, Cu64 2.49", "H67": "Cu49 1.72, Cu53 1.72, Cu52 1.75"}, "bader_charges_e": {"Cu49": 0.1, "Si65": 2.08, "H67": -0.31}, "work_function_eV": 4.32, "dipole_e_Å": 0.31}], "vibrations_at_its_top": {"method": "r²SCAN+rVV10, harmonic, with imaginary wavenumbers written as negative", "moving_atoms": "H9NSi3", "zero_point_energy_less_the_reactants_eV": -0.16, "wavenumbers_per_cm": [2229, 2206, 2191, 2181, 2089, 1535, 1466, 1442, 1379, 1222, 1203, 1176, 949, 936, 913, 905, 873, 790, 736, 708, 691, 666, 634, 612, 523, 502, 494, 456, 309, 284, 231, 229, 174, 152, 131, 108, 69, 33, -396]}, "positions_Å": {"the saddle": "Cu49 0.01 5.82 12.18; Cu59 -2.54 1.42 12.21; Cu60 -3.85 3.63 12.18; Cu61 -2.54 5.89 12.22; Cu64 -1.26 3.62 12.11; Si65 -1.21 5.38 14.10; H66 -2.73 5.88 13.90; H67 0.56 5.27 13.56; H68 -0.87 6.16 15.32; Si69 -0.16 2.79 15.32; N70 -1.44 3.67 14.52; Si71 -2.90 2.76 14.14; H72 0.99 3.69 15.52; H73 -0.65 2.28 16.63; H74 0.26 1.62 14.48; H75 -3.99 3.94 13.76; H76 -2.25 1.27 13.81; H77 -3.60 2.33 15.38", "the settled product": "Cu49 0.01 5.83 12.20; Cu52 1.23 3.64 12.15; Cu53 2.48 5.83 12.17; Cu56 -6.31 3.61 12.18; Cu57 -5.06 5.87 12.21; Cu60 -3.75 3.62 12.16; Cu61 -2.47 5.82 12.13; Cu64 -1.26 3.66 12.15; Si65 -2.32 4.65 14.18; H66 -2.33 5.83 15.08; H67 1.25 5.09 13.12; H68 -1.31 3.72 14.79; Si69 -3.67 2.10 14.98; N70 -3.85 3.74 14.44; Si71 -5.39 4.54 14.15; H72 -4.94 1.36 14.76; H73 -2.57 1.43 14.17; H74 -3.27 2.03 16.41; H75 -6.12 4.92 15.38; H76 -4.83 6.06 13.81; H77 -6.35 3.25 13.77"}}, {"sort": "scission of its Si–NSi₂H₆ bond", "equation": "SiH₃(NSi₂H₆) → SiH₃* + NSi₂H₆*", "reacting_bonds": {"where_the_path's_search_began": "with the molecule's Si brought to a Cu atom bonded to nine Cu, and its N to a Cu atom bonded to nine Cu", "bonds_to_break": ["Si65–N70"], "pairs_that_the_search_drew_together": ["Si65–Cu60", "N70–Cu59"]}, "outcome": "One saddle was found on the path.", "values": [{"quantity": "barrier, from the bound molecule to the highest saddle", "eV": {"r²SCAN+rVV10": 0.82, "optB88-vdW": 0.87, "rev-vdW-DF2": 0.84, "RPBE": 1.01}, "agreement": "The slab's 3 methods with dispersion span 0.05 eV, or 6% of r²SCAN+rVV10's value."}, {"quantity": "energy of the highest saddle, from the reactants apart", "eV": {"r²SCAN+rVV10": -0.5, "optB88-vdW": 0.57, "rev-vdW-DF2": 0.26, "RPBE": 2.05}, "agreement": "The slab's 3 methods with dispersion disagree on the sign, and span 1.07 eV, or 214% of r²SCAN+rVV10's value. RPBE, without dispersion, has the opposite sign to r²SCAN+rVV10."}, {"quantity": "reaction energy with all the products on the surface, from the reactants apart", "eV": {"r²SCAN+rVV10": -0.99, "optB88-vdW": -0.08, "rev-vdW-DF2": -0.28, "RPBE": 1.37}, "agreement": "The slab's 3 methods with dispersion agree on the sign, and span 0.91 eV, or 92% of r²SCAN+rVV10's value. RPBE, without dispersion, has the opposite sign to r²SCAN+rVV10."}], "states": [{"state": "the saddle", "is": "a saddle", "energy_eV": -0.5, "lengths_Å": {"Si65–N70": 2.51, "Si65–Cu60": 2.29, "N70–Cu59": 2.1}, "imaginary_wavenumber_per_cm": 244, "bonded_neighbours_Å": {"Cu59": "N70 2.10, 9 Cu at 2.49 to 2.58", "Cu60": "H67 1.70, Si65 2.29, 9 Cu at 2.47 to 2.69", "Si65": "H66 1.48, H67 1.60, H68 1.61, Cu64 2.29, Cu60 2.29, Cu61 2.49", "N70": "Si69 1.70, Si71 1.70, Cu59 2.10"}, "bader_charges_e": {"Cu59": 0.14, "Cu60": 0.02, "Si65": 1.98, "N70": -2.17, "sum over the atoms from the gas": -0.4}, "work_function_eV": 4.17, "dipole_e_Å": 0.38, "other_bonds_since_the_reactants": "Cu54–Si71, Cu54–H75, Cu55–Si71, Cu55–H77, Cu58–Si69, Cu58–H73, Cu60–H67, Cu61–Si65 and 4 more formed"}, {"state": "the path's end", "is": "a minimum", "energy_eV": -0.99, "lengths_Å": {"Si65–N70": 3.3, "Si65–Cu60": 2.52, "N70–Cu59": 2.01}, "bonded_neighbours_Å": {"Cu59": "N70 2.01, 9 Cu at 2.51 to 2.59", "Cu60": "9 Cu at 2.46 to 2.57, Si65 2.52", "Si65": "H68 1.50, H67 1.50, H66 1.50, Cu61 2.43, Cu60 2.52, Cu64 2.53", "N70": "Si69 1.67, Si71 1.67, Cu59 2.01"}, "bader_charges_e": {"Cu59": 0.18, "Cu60": 0.02, "Si65": 1.97, "N70": -2.17, "sum over the atoms from the gas": -0.51}, "work_function_eV": 4.41, "dipole_e_Å": 0.27, "other_bonds_since_the_reactants": "Cu54–Si71, Cu54–H75, Cu55–Si71, Cu55–H77, Cu58–Si69, Cu58–H73, Cu61–Si65, Cu63–Si69 and 2 more formed"}]}], "rates": {"about": "Rates are by transition-state theory, from each named method's energies on r²SCAN+rVV10's structures, with a value for each temperature. The spread is the range of the methods' logarithms. rev-vdW-DF2 and optB88-vdW are close kin, so their agreement shows little. Gases are ideal, with their translation, rigid rotation, symmetry number and spin. Calculated vibrations are r²SCAN+rVV10's harmonic ones, of the whole molecule and of the surface's light atoms that it engages. A small imaginary one counts as real, and any under 50 cm⁻¹ is raised to that. Estimated vibrations come from a rule of ours, which turns a gas's rigid motions into soft vibrations and is fitted to calculated ones, so their prefactors are only typical ones. On 919 calculated states, most of them outside that fit, it misses the free energy's thermal part by 12% on average (about 13-fold in a rate at 280 °C), and by far more with bulky ligands, so it's shifted to match a like calculated state where there is one. Every site is taken to cover 0.2 nm², to match the calculated one, to ignore its neighbours and to trap each molecule that strikes it while it's empty. Desorption follows from that by detailed balance. “At once” marks a constant over kT/h, about 10¹³ s⁻¹, where this theory fails and no spread is given. A reaction's rate is how fast an unreacted site is converted for good, if that were its only reaction. A product can fall back until its by-product leaves, or until a further step uses it up, which is assumed to take a second. Only the time that a site spends unreacted is counted, so a rate can exceed that step's. An H atom that splits off an arriving molecule on a metal is assumed not to return. The rate includes the wait for a molecule, so it can't exceed the collisions, and methods that all reach that limit may still differ on the barrier. Tunnelling, other conformers and a weakly bound molecule's free gliding are left out, so the spread isn't the whole error. These are single steps on an ideal face, and not rates of growth.", "celsius": [150, 250, 350, 450], "gas_pressure_Pa": 10, "log10_collisions_with_a_site_per_second": [4.4, 4.3, 4.3, 4.3], "the_whole_molecule": {"vibrations": "calculated", "entropy_of_adsorption_J_per_mol_K_at_250_C_and_1_bar": -210, "desorption": {"log10_prefactor_per_second_at_250_C": 19.1, "arrhenius_activation_energy_eV_at_250_C": {"r²SCAN+rVV10": 1.38, "rev-vdW-DF2": 0.64}, "log10_rate_constant_per_second": {"r²SCAN+rVV10": [2.7, 5.8, 7.9, 9.4], "rev-vdW-DF2": [11.5, 13.0, "at once", "at once"], "optB88-vdW": ["at once", "at once", "at once", "at once"]}}, "log10_share_of_sites_taken_if_it_did_not_react": {"r²SCAN+rVV10": [0.0, -1.5, -3.6, -5.2], "rev-vdW-DF2": [-7.1, -8.6, -9.6, -10.3], "optB88-vdW": [-10.5, -11.4, -11.9, -12.3], "spread": [10.5, 9.9, 8.3, 7.1]}}, "reactions": [{"equation": "SiH₃(NSi₂H₆) → SiH₂(NSi₂H₆)* + H*", "note": "By r²SCAN+rVV10 at 250 °C its H could return within a second, so its rate holds only if that H is carried off.", "vibrations": "calculated", "over_its_transition_state_from_the_bound_molecule": {"log10_prefactor_per_second_at_250_C": 13.0, "arrhenius_activation_energy_eV_at_250_C": {"r²SCAN+rVV10": 0.0, "rev-vdW-DF2": 0.02, "optB88-vdW": 0.04}, "log10_rate_constant_per_second": {"r²SCAN+rVV10": ["at once", 13.0, 13.0, 13.0], "rev-vdW-DF2": [12.7, 12.8, 12.8, 12.8], "optB88-vdW": [12.5, 12.6, 12.6, 12.7], "spread": [null, 0.4, 0.4, 0.3]}}, "log10_reverse_rate_constant_per_second": {"r²SCAN+rVV10": [6.9, 8.1, 8.9, 9.5], "rev-vdW-DF2": [6.9, 8.1, 8.9, 9.5], "optB88-vdW": [6.6, 7.8, 8.7, 9.3], "spread": [0.3, 0.3, 0.2, 0.2]}, "log10_chance_that_a_colliding_molecule_reacts_before_it_leaves": {"r²SCAN+rVV10": [0.0, 0.0, 0.0, 0.0], "rev-vdW-DF2": [0.0, -0.4, -1.1, -1.8], "optB88-vdW": [-2.4, -3.2, -3.6, -3.9], "spread": [2.4, 3.2, 3.6, 3.9]}, "log10_rate_per_site_per_second_if_it_were_the_only_reaction": {"r²SCAN+rVV10": [4.4, 4.3, 4.3, 4.3], "rev-vdW-DF2": [4.4, 3.9, 3.2, 2.5], "optB88-vdW": [2.0, 1.2, 0.7, 0.4], "spread": [2.4, 3.1, 3.6, 3.9]}}, {"equation": "SiH₃(NSi₂H₆) → SiH₃* + NSi₂H₆*", "note": "By r²SCAN+rVV10 at 150 °C its product mostly falls back, so its rate rests on the assumed further step, and would be higher if that is quicker, as when its parts move apart on the metal or one of them desorbs.", "vibrations": "calculated and estimated", "over_its_transition_state_from_the_bound_molecule": {"log10_prefactor_per_second_at_250_C": 13.0, "log10_rate_constant_per_second": {"r²SCAN+rVV10": [1.0, 3.3, 4.8, 6.0], "rev-vdW-DF2": [0.8, 3.1, 4.7, 5.8], "optB88-vdW": [0.4, 2.8, 4.5, 5.6], "spread": [0.6, 0.5, 0.3, 0.4]}}, "log10_rate_per_site_per_second_if_it_were_the_only_reaction": {"r²SCAN+rVV10": [-5.4, -5.9, -7.4, -8.4], "rev-vdW-DF2": [-12.2, -12.8, -13.1, -13.4], "optB88-vdW": [-14.6, -14.7, -14.8, -14.8], "spread": [9.2, 8.8, 7.4, 6.4]}}]}, "run_times": ["placing of the adsorbate's starts, by geometry alone: 3 s on 4 vCPUs (AMD EPYC).", "relaxations with a learned potential, and not DFT, 2 runs (77 atoms): 2 to 24 s each on one shared H100.", "anneals by molecular dynamics, and relaxations with a learned potential, and not DFT, 3 runs (77 atoms): 31 to 121 s each on one shared H100.", "search for poses with the learned potential PET-MAD-S 1.6.0 and D3 (77 atoms): 808 s on 16 vCPUs (Intel Xeon).", "r²SCAN+rVV10 relaxation, with the learned potential PET-MAD choosing the steps, 9 runs (64 to 77 atoms): 83 to 1,158 s each on 16 vCPUs (AMD EPYC, Intel Xeon).", "r²SCAN+rVV10 single point, with a search for lower electronic states, 10 runs (64 to 77 atoms): 494 to 1,715 s each on 16 vCPUs (AMD EPYC, Intel Xeon).", "r²SCAN+rVV10 relaxation of a molecule in the DFT code, with the learned potential PET-MAD choosing the steps (13 atoms): 54 s on 8 vCPUs (Intel Xeon).", "r²SCAN+rVV10 single point of a molecule in the DFT code, with a search for lower electronic states (13 atoms): 48 s on 8 vCPUs (Intel Xeon).", "search for the step's paths with the learned potential PET-MAD and D3(BJ), 2 runs (77 atoms): 1,247 to 2,219 s each on 16 vCPUs (AMD EPYC, Intel Xeon).", "r²SCAN+rVV10 search for saddles and their ends in the DFT code, with the learned potential PET-MAD choosing the steps, 2 runs (77 atoms): 2,653 to 5,226 s each on 32 vCPUs (AMD EPYC, Intel Xeon).", "rev-vdW-DF2 single point, with a search for lower electronic states, 3 runs (64 to 77 atoms): 218 to 357 s each on 16 vCPUs (AMD EPYC, Intel Xeon).", "optB88-vdW single point, with a search for lower electronic states, 3 runs (64 to 77 atoms): 267 to 457 s each on 16 vCPUs (AMD EPYC).", "RPBE single point, with a search for lower electronic states, 3 runs (64 to 77 atoms): 198 to 642 s each on 16 vCPUs (AMD EPYC).", "rev-vdW-DF2 single point of a molecule in the DFT code, with a search for lower electronic states (13 atoms): 73 s on 8 vCPUs (Intel Xeon).", "optB88-vdW single point of a molecule in the DFT code, with a search for lower electronic states (13 atoms): 73 s on 8 vCPUs (Intel Xeon).", "RPBE single point of a molecule in the DFT code, with a search for lower electronic states (13 atoms): 40 s on 8 vCPUs (Intel Xeon).", "rev-vdW-DF2 single points on 3 structures in the DFT code, with a search for lower electronic states, 2 runs (77 atoms): 1,861 to 2,689 s each on 16 vCPUs (Intel Xeon).", "optB88-vdW single points on 3 structures in the DFT code, with a search for lower electronic states, 2 runs (77 atoms): 2,548 to 3,278 s each on 16 vCPUs (Intel Xeon).", "RPBE single points on 3 structures in the DFT code, with a search for lower electronic states, 2 runs (77 atoms): 2,541 to 2,789 s each on 16 vCPUs (Intel Xeon).", "r²SCAN+rVV10 force constants by finite differences in the DFT code, 3 runs (77 atoms): 2,743 to 8,758 s each on 16 vCPUs (AMD EPYC, Intel Xeon).", "r²SCAN+rVV10 force constants by finite differences in the DFT code (13 atoms): 1,995 s on 8 vCPUs (Intel Xeon)."]}